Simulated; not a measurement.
{"film": "amorphous InGaZnO₄", "defect": "one added H", "method": "Plane-wave PAW DFT in VASP 6.6.1, with the potentials In_d, Ga_d_GW, Zn, O and H, at 450 eV, in a periodic amorphous cell of about 72 metal atoms, made self-consistent at the one k-point (¼, ¼, ¼). Each run begins with a rough one in PBEsol, which in a charged cell gives a BRMIX warning, as it starts from neutral atoms. Every run is a single point at a structure that r²SCAN relaxed in our DFT code, in a cell that a learned potential had quenched. A defect's structure is a minimum from a search about one site. It needn't be the lowest there, nor its charge the stable one. The cell has one defect for about 100 O, and a uniform background cancels any charge. Its O are matched to the perfect film's by the least movement, which also names any vacant site, and a distance from the defect is from the nearest of that site and its H. r²SCAN and LAK are meta-GGAs, and HSE06 is a screened hybrid. A shift is a core electron's binding energy, as XPS sees it, less its element's mean in the perfect cell. An initial-state shift has no hole, and is that of the depth of r²SCAN's 1s level, for the metals too. A shift with the hole comes from the cost in total energy of taking an electron from one atom's O 1s, In 3d, Ga 2p or Zn 2p shell and out of the cell, while the valence electrons relax, without spin, and the atoms and the other core electrons are held. That cost less the 1s level's depth is set against its mean over eight O, or two atoms of that metal, drawn at random from the perfect cell, and the difference is added to the initial-state shift. A defect's cell is aligned with the perfect one on the levels of the half of the atoms that lie furthest from the defect. The atoms described are any hydroxyl's O, the nearest metal to any H on metal and, where electrons are trapped, the nearby metal or pair of metals whose spheres gain most s electrons in r²SCAN. Beside an H, those must also match the metals that hold the electrons in our DFT code. If that leaves no O or no metal, the most changed one is added, which is that within 4 Å whose 1s level the defect moves most, up or down. In, Ga and Zn count as bonded to O within 2.65, 2.35 and 2.5 Å, and to H within 2.45, 2.2 and 2.25, and H to O within 1.3.", "film's_making": "The film is modelled by 8 cubic, periodic and stoichiometric cells of 168 atoms, with no surface and no hydrogen of their own. A learned potential cooled each from a melt, at 10 K/ps from 1,900 to 700 K, at no pressure. r²SCAN relaxed the cells to zero pressure, though a cube keeps a shear stress of about 1 GPa, and aged them: it put a vacancy (neutral, and +2) or a proton at each O, or a hydride beside each metal atom, relaxed, undid that and relaxed again, and kept any form that was over 0.04 eV lower with no O–O or metal–metal bond. A wider search can still find lower ones. A sputtered or ALD film isn't made so, and its structure may differ.", "known_errors": "An initial-state shift can have the wrong sign beside a defect: in our first 450 or so defects, r²SCAN's hole added 0.4 to 1.0 eV at a hydroxyl, and took 0.3 to 1.0 eV from a metal with trapped electrons, 0.2 ± 0.1 from a hydride's metal and 0.1 ± 0.2 from an O beside a vacancy. Beside a charged defect that was alone, with no free carriers, the shifts would be roughly 0.2 eV higher for each positive charge and lower for each negative one, which can be 100% of them, and that isn't added. The few drawn atoms leave the zero of the shifts with a hole unsure by about 0.04 eV, or 8% of a shift of 0.5 eV. In five defects' cells, a cutoff of 600 eV or four k-points moved r²SCAN's shifts by at most 0.01 eV, or 2% of their mean size. Between gases, such shifts were within about 5% of those of PySCF with all electrons, though each metal had only two or three gases. No larger cell was tried, and no second code has repeated a film.", "lab_check": "Against hydroxyls' measured O 1s shifts in eight crystalline hydroxides and oxyhydroxides, r²SCAN's were 14% (0.16 eV) off on average, mostly too small, which passes our bar of 25%. LAK's and HSE06's were 12% off. In amorphous InGaZnO₄, ZnGa₂O₄ and ZnAl₂O₄, seven separations of O 1s from a metal's line, less the same in that metal's own oxide, were 92% (0.23 eV) off in r²SCAN, which misses that bar, though the sources themselves scatter by 0.1 to 0.3 eV. The shifts of metal–metal bonds in GaSe and InSe had the right sign and were 33% too small, but are too few for a test. No shift at a vacancy or a hydride was checked.", "series": "XPS shifts: added H atoms in amorphous InGaZnO₄", "cell": {"name": "cell 2, site 89", "atoms_with_no_defect": "In24 Ga24 Zn24 O96", "side_Å": 12.93, "film's_density_g/cm³": 5.84}, "charge": "−1", "hydrogen_is": "a hydroxyl", "atoms_within_4_Å_of_the_defect_or_described_below,_by_their_numbers_in_this_cell,_xyz_in_Å": "H 168: 0.00 0.00 0.00; O 158: -0.72 -0.60 -0.37; O 110: 1.03 0.72 0.95; Ga 40: 0.14 -1.27 -1.95; In 19: -0.36 -0.11 2.38; Ga 30: -2.39 0.27 -0.23; O 89: 1.74 -0.32 -1.74; O 128: 0.27 2.04 -1.60; Ga 37: 1.29 2.28 -0.05; O 85: -2.09 0.75 1.52; In 23: 2.73 -0.53 1.24; O 141: -0.82 -2.14 2.40; O 103: -1.44 -1.17 -2.83; Ga 26: 1.56 1.30 -2.75; O 123: 0.78 -2.96 -1.60; O 165: 1.67 -1.00 3.01; O 129: -2.98 1.82 -1.07; O 147: 2.76 2.41 -1.21; O 131: -3.71 -0.96 -0.67; O 118: 3.42 -1.93 -0.08; In 21: -1.96 2.90 1.80; Zn 65: -0.23 -3.97 -0.07; Zn 63: 0.23 3.50 2.99", "about_this_form": ["Its H is bonded as at charge +1, and metals nearby trap the two further electrons. Except in Ga-rich films with no In, such forms nearly always lie over their site's form at +1 in HSE06, even with the Fermi level at the conduction edge.", "The film doesn't go back once this defect is undone, so its changes include a lasting rearrangement."], "atoms": [{"line": "O 1s of atom 158", "is": "a hydroxyl's O", "neighbours_(and_how_many_O_each_metal_has)": "Ga at 1.89 Å (4 O), Ga at 1.92 Å (4 O); H at 1.003 Å", "from_the_defect_Å": 1.0, "in_the_perfect_film": "Ga at 1.82 Å (4 O), In at 2.14 Å (5 O), In at 2.16 Å (6 O)", "moved_from_there_Å": 1.99, "initial-state_shift_in_r²SCAN_eV": 0.74, "of_which_the_change_from_the_perfect_film_eV": 0.92, "shift_with_the_hole_eV": {"r²SCAN": 1.62, "LAK": 1.74, "HSE06": 1.64}}, {"line": "In 3d of atom 21", "is": "a metal with a share of the trapped electrons", "neighbours": "O at 2.11, 2.17 and 2.25 Å; nearest metal Zn at 2.56 Å", "from_the_defect_Å": 3.93, "in_the_perfect_film": "O at 2.04, 2.06, 2.09, 2.14 and 2.41 Å; nearest metal Ga at 3.07 Å", "moved_from_there_Å": 0.88, "s_electrons_gained_in_r²SCAN": 0.17, "initial-state_shift_in_r²SCAN_eV": 0.12, "of_which_the_change_from_the_perfect_film_eV": 0.09, "shift_with_the_hole_eV": {"r²SCAN": -0.4, "LAK": -0.4, "HSE06": -0.46}}, {"line": "Zn 2p of atom 63", "is": "a metal with a share of the trapped electrons", "neighbours": "O at 2.08, 2.15, 2.22 and 2.23 Å; nearest metal In at 2.56 Å", "from_the_defect_Å": 4.61, "in_the_perfect_film": "O at 1.90, 2.11, 2.12, 2.14 and 2.18 Å; nearest metal Ga at 2.82 Å", "moved_from_there_Å": 0.18, "s_electrons_gained_in_r²SCAN": 0.07, "initial-state_shift_in_r²SCAN_eV": 0.72, "of_which_the_change_from_the_perfect_film_eV": 0.69, "shift_with_the_hole_eV": {"r²SCAN": 0.09, "LAK": 0.08, "HSE06": 0.03}}], "other_atoms_within_4_Å": {"columns": "the atom (and its neighbours), its distance from the defect in Å, its initial-state shift in r²SCAN, and the change in that from the perfect film, in eV", "rows": ["O 110 (In2Ga) 1.57 0.43 0.43", "Ga 40 (4 O) 2.33 -0.07 0.00", "In 19 (5 O, was 6 O) 2.41 0.26 0.41", "Ga 30 (4 O) 2.41 0.36 0.29", "O 89 (Ga2Zn) 2.48 -0.40 -0.18", "O 128 (InGa2) 2.61 -0.10 -0.06", "Ga 37 (4 O) 2.62 0.14 -0.10", "O 85 (In2Ga, was In2Zn) 2.69 -0.04 0.37", "In 23 (5 O) 3.04 0.40 0.24", "O 141 (In2Ga, was In2GaZn) 3.32 -0.20 -0.50", "O 103 (In2Ga, was InGa2) 3.38 -0.55 -0.61", "Ga 26 (6 O, was 5 O) 3.42 0.09 -0.23", "O 123 (Ga2Zn) 3.45 -0.09 -0.18", "O 165 (In4) 3.58 0.51 0.09", "O 129 (In2Ga2, was In3Ga2) 3.65 0.22 -0.23", "O 147 (Ga3Zn) 3.86 0.13 -0.22", "O 131 (In2GaZn) 3.89 0.78 0.16", "O 118 (In2Ga, was In2GaZn) 3.93 0.39 -0.20", "Zn 65 (3 O, was 4 O) 3.97 0.40 0.20"]}, "initial-state_shifts_in_r²SCAN_of_the_cell's_95_O_other_than_a_hydroxyl's": {"mean_change_from_the_perfect_film_of_the_12_within_4_Å_eV": -0.09, "greatest_eV": {"here": 0.79, "at_the_same_sites_in_the_perfect_film": 0.64}, "number_over_+0.8_eV": {"here": 0, "at_the_same_sites_in_the_perfect_film": 0}}, "rough_addition_to_the_shifts_beside_the_defect_if_it_were_alone,_with_no_background_or_free_carriers,_as_a_point_charge_in_the_film's_calculated_static_permittivity_eV": -0.2, "mean_seconds_for_one_hole_on_16_vCPUs,_with_the_last_two_starting_from_r²SCAN's_orbitals": {"the start in PBEsol": 207, "r²SCAN": 376, "LAK": 474, "HSE06": 2266}, "run_times": ["r²SCAN ground state, with core levels and field gradients, in VASP, 2 runs (168 to 169 atoms): 649 to 1,333 s each on 16 vCPUs (AMD EPYC, Intel Xeon).", "single points with a core hole in r²SCAN, then LAK, then HSE06, in VASP, 3 runs (169 atoms): 2,908 to 3,861 s each on 16 vCPUs (AMD EPYC, Intel Xeon).", "LAK ground state, with core levels and field gradients, in VASP (169 atoms): 682 s on 16 vCPUs (Intel Xeon).", "HSE06 ground state, with core levels and field gradients, in VASP (169 atoms): 3,065 s on 16 vCPUs (Intel Xeon)."]}